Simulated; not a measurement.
{"formula": "BaAl4Sb2O12", "space_group": "I4/m", "property": "Raman spectrum", "method": {"name": "harmonic modes at Γ, from force constants, Born charges and Raman tensors by perturbation theory in r²SCAN, with Placzek's formula for a powder's areas at 532 nm and 300 K, off resonance", "program": "The DFT code, with our own scripts for the modes, their symmetries and their areas", "known_error": "In our tests on 40 insulators, half of 110 measured Raman lines were met within 1.4%, and nine in ten within 7%; the line of largest area was the one that is measured strongest in 8 of 10 crystals (whose spectra we took from memory), and no efficiency was set against a measured one."}, "notes": ["Strongest means of largest area. Widths aren't calculated, and a narrow line may stand taller.", "Only a few kinds of bond are examined in naming a mode's motion, so it may also stretch others.", "The values leave out spin–orbit coupling.", "The remaining notes are on the crystal's structure and ground state.", "The gap in r²SCAN is typically 20 to 30% too narrow, by our tests."], "caution": "Some of these results are doubtful; see the notes after them.", "values": {"lines_allowed_by_symmetry": 44, "strongest_line_cm-1": 763, "strongest_line_percent_of_area": 26, "strongest_line_efficiency_1e-9_per_cm_per_sr": 67, "total_efficiency_1e-9_per_cm_per_sr": 260, "lines": [{"frequency_cm-1": 84, "symmetry": "Eg", "area_percent_of_strongest": "<1", "kinetic_energy_and_motion": "Ba 99%"}, {"frequency_cm-1": 95, "symmetry": "Ag", "area_percent_of_strongest": 5, "kinetic_energy_and_motion": "Ba 94%"}, {"frequency_cm-1": 140, "symmetry": "Bg", "area_percent_of_strongest": 1, "kinetic_energy_and_motion": "Sb 68%, O 30%"}, {"frequency_cm-1": 147, "symmetry": "Ag", "area_percent_of_strongest": 5, "kinetic_energy_and_motion": "Sb 74%, O 17%"}, {"frequency_cm-1": 174, "symmetry": "Bg", "area_percent_of_strongest": 3, "kinetic_energy_and_motion": "O 74%"}, {"frequency_cm-1": 179, "symmetry": "Ag", "area_percent_of_strongest": 3, "kinetic_energy_and_motion": "Sb 74%"}, {"frequency_cm-1": 192, "symmetry": "Eg", "area_percent_of_strongest": "<1", "kinetic_energy_and_motion": "Sb 68%, O 17%"}, {"frequency_cm-1": 193, "symmetry": "Bg", "area_percent_of_strongest": "<1", "kinetic_energy_and_motion": "Sb 67%, O 26%"}, {"frequency_cm-1": 242, "symmetry": "Ag", "area_percent_of_strongest": 7, "kinetic_energy_and_motion": "O 73%, Al 24%"}, {"frequency_cm-1": 261, "symmetry": "Eg", "area_percent_of_strongest": 2, "kinetic_energy_and_motion": "O 58%, Al 41%"}, {"frequency_cm-1": 322, "symmetry": "Eg", "area_percent_of_strongest": 5, "kinetic_energy_and_motion": "O 61%, Al 36%"}, {"frequency_cm-1": 323, "symmetry": "Ag", "area_percent_of_strongest": 4, "kinetic_energy_and_motion": "O 64%, Al 31%"}, {"frequency_cm-1": 331, "symmetry": "Bg", "area_percent_of_strongest": 3, "kinetic_energy_and_motion": "O 72%"}, {"frequency_cm-1": 360, "symmetry": "Eg", "area_percent_of_strongest": "<1", "kinetic_energy_and_motion": "Al 53%, O 41%"}, {"frequency_cm-1": 373, "symmetry": "Bg", "area_percent_of_strongest": 4, "kinetic_energy_and_motion": "O 62%, Al 37%"}, {"frequency_cm-1": 376, "symmetry": "Ag", "area_percent_of_strongest": "<1", "kinetic_energy_and_motion": "O 79%, Al 18%"}, {"frequency_cm-1": 410, "symmetry": "Eg", "area_percent_of_strongest": "<1", "kinetic_energy_and_motion": "Al 54%, O 46%"}, {"frequency_cm-1": 425, "symmetry": "Bg", "area_percent_of_strongest": "<1", "kinetic_energy_and_motion": "Al 52%, O 33%, Sb 15%"}, {"frequency_cm-1": 432, "symmetry": "Eg", "area_percent_of_strongest": 2, "kinetic_energy_and_motion": "O 88%; stretches Al–O"}, {"frequency_cm-1": 436, "symmetry": "Ag", "area_percent_of_strongest": 3, "kinetic_energy_and_motion": "O 68%, Al 25%; stretches Al–O"}, {"frequency_cm-1": 442, "symmetry": "Bg", "area_percent_of_strongest": "<1", "kinetic_energy_and_motion": "O 51%, Al 47%; stretches Al–O"}, {"frequency_cm-1": 460, "symmetry": "Ag", "area_percent_of_strongest": "<1", "kinetic_energy_and_motion": "O 66%, Al 30%; stretches Al–O"}, {"frequency_cm-1": 461, "symmetry": "Bg", "area_percent_of_strongest": 4, "kinetic_energy_and_motion": "O 86%; stretches Al–O"}, {"frequency_cm-1": 466, "symmetry": "Eg", "area_percent_of_strongest": "<1", "kinetic_energy_and_motion": "O 52%, Al 41%; stretches Al–O"}, {"frequency_cm-1": 487, "symmetry": "Bg", "area_percent_of_strongest": 3, "kinetic_energy_and_motion": "O 49%, Al 44%"}, {"frequency_cm-1": 498, "symmetry": "Ag", "area_percent_of_strongest": 8, "kinetic_energy_and_motion": "Al 60%, O 38%"}, {"frequency_cm-1": 516, "symmetry": "Ag", "area_percent_of_strongest": "<1", "kinetic_energy_and_motion": "O 51%, Al 39%"}, {"frequency_cm-1": 523, "symmetry": "Bg", "area_percent_of_strongest": 5, "kinetic_energy_and_motion": "O 81%, Al 19%; stretches Al–O"}, {"frequency_cm-1": 534, "symmetry": "Eg", "area_percent_of_strongest": 3, "kinetic_energy_and_motion": "O 90%; stretches Al–O"}, {"frequency_cm-1": 550, "symmetry": "Eg", "area_percent_of_strongest": 10, "kinetic_energy_and_motion": "O 81%, Al 19%; stretches Al–O"}, {"frequency_cm-1": 553, "symmetry": "Ag", "area_percent_of_strongest": 17, "kinetic_energy_and_motion": "O 92%; stretches Al–O"}, {"frequency_cm-1": 584, "symmetry": "Eg", "area_percent_of_strongest": 8, "kinetic_energy_and_motion": "O 93%; stretches Sb–O and Al–O"}, {"frequency_cm-1": 588, "symmetry": "Ag", "area_percent_of_strongest": 6, "kinetic_energy_and_motion": "O 66%, Al 31%; stretches Al–O"}, {"frequency_cm-1": 604, "symmetry": "Bg", "area_percent_of_strongest": 2, "kinetic_energy_and_motion": "O 89%; stretches Sb–O"}, {"frequency_cm-1": 615, "symmetry": "Bg", "area_percent_of_strongest": "<1", "kinetic_energy_and_motion": "O 89%"}, {"frequency_cm-1": 618, "symmetry": "Ag", "area_percent_of_strongest": 22, "kinetic_energy_and_motion": "O 98%; stretches Sb–O"}, {"frequency_cm-1": 647, "symmetry": "Eg", "area_percent_of_strongest": 2, "kinetic_energy_and_motion": "O 84%"}, {"frequency_cm-1": 653, "symmetry": "Ag", "area_percent_of_strongest": 58, "kinetic_energy_and_motion": "O 83%; stretches Sb–O"}, {"frequency_cm-1": 703, "symmetry": "Bg", "area_percent_of_strongest": 2, "kinetic_energy_and_motion": "O 78%, Al 19%; stretches Al–O"}, {"frequency_cm-1": 712, "symmetry": "Ag", "area_percent_of_strongest": 69, "kinetic_energy_and_motion": "O 95%; stretches Sb–O and Al–O"}, {"frequency_cm-1": 725, "symmetry": "Bg", "area_percent_of_strongest": 4, "kinetic_energy_and_motion": "O 93%; stretches Sb–O and Al–O"}, {"frequency_cm-1": 752, "symmetry": "Eg", "area_percent_of_strongest": 3, "kinetic_energy_and_motion": "O 90%; stretches Al–O"}, {"frequency_cm-1": 763, "symmetry": "Ag", "area_percent_of_strongest": 100, "kinetic_energy_and_motion": "O 98%; stretches Sb–O and Al–O"}, {"frequency_cm-1": 830, "symmetry": "Bg", "area_percent_of_strongest": 8, "kinetic_energy_and_motion": "O 87%; stretches Al–O and Sb–O"}], "optical_modes_by_where_symmetry_allows_them": {"Raman": "16Ag + 15Bg + 13Eg", "infrared": "12Au + 15Eu", "neither Raman nor infrared": "12Bu"}, "mean_electronic_permittivity": 3.33}, "structure": {"cell": {"a": 9.88, "c": 8.784}, "sites": [["Ba", "4e", 0, 0, 0.2153], ["Al", "16i", 0.1499, 0.3341, 0.1654], ["Sb", "8h", 0.1628, 0.6495, 0], ["O", "8h", 0.1495, 0.1997, 0], ["O", "8h", 0.1582, 0.4525, 0], ["O", "16i", 0.0382, 0.6688, 0.1743], ["O", "16i", 0.1564, 0.2024, 0.3315]], "relaxed_in": "r²SCAN", "starting_structure": "a calculated one from the Materials Project"}, "ground_state": {"method": "r²SCAN", "program": "dft", "energy_above_hull_meV_per_atom": 0, "magnetic_order": "none"}, "notes_on_the_results": {"notes": ["The line at 712 cm⁻¹ is 69% as strong as the strongest, so the calculation's error could make them change places.", "In the vibration at 763 cm⁻¹, with the largest move of an atom taken as 0.1 Å, the first-order changes of length include −0.02 to +0.07 Å for Al–O (1.86 to 1.97 Å long, and changing most at 1.87) and −0.10 to −0.01 Å for Sb–O (1.95 to 2.02 Å long, and changing most at 1.95).", "For the three strongest lines, the sites with at least 15% of the kinetic energy are: O2 (75%) in the Ag line at 763 cm⁻¹; O3 (62%) in the Ag line at 712 cm⁻¹; O4 (56%) in the Ag line at 653 cm⁻¹. An element's sites are numbered in the structure's order.", "A separate calculation of its harmonic spectrum, by frozen waves, found no imaginary mode at its own wavevectors."]}, "run_times": {"this_property": ["r²SCAN DFPT Γ-point phonons, permittivity and Born charges with their ground state (38 atoms, 3×3×3 k-mesh, further k-points of its own for the field's response): 86 s on 16 vCPUs (AMD EPYC).", "r²SCAN DFPT Raman tensors and χ⁽²⁾ with their ground state (38 atoms, 2×2×2 k-mesh, 3×3×3 k-mesh for the density and further k-points of its own for the field's response): 1.9 min on 16 vCPUs (AMD EPYC).", "Together these used 54 vCPU-minutes."]}}